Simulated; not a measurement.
{"formula": "Al2SiO4F2", "space_group": "Pnma", "property": "spin–orbit splittings at the band edges", "method": {"name": "r²SCAN with spin–orbit coupling", "program": "dft", "known_error": "In our tests on 11 semiconductors with no atom heavier than tellurium, r²SCAN's split-off energies were typically 5% under the measured ones (in Carrier and Wei, arXiv:cond-mat/0403409), while its gaps are usually too narrow, and its spin splittings have had only one test against measurement (Sakano et al., arXiv:1205.3005)."}, "notes": ["The bands, and so the gap, were made self-consistent with spin–orbit coupling, with no atom moved.", "The crystal has an inversion, which with time reversal keeps every level twofold, so no band's spins are split.", "The remaining notes are on the crystal's structure and ground state.", "The gap in r²SCAN is typically 20 to 30% too narrow, by our tests."], "values": {"r²SCAN_gap_without_the_coupling_eV": 6.93, "r²SCAN_gap_with_the_coupling_eV": 6.93, "valence_top_at": "Γ", "conduction_bottom_at": "Γ", "valence_spin_splitting_meV": 0, "valence_spin_splitting_coefficient_α_eV_Å": 0, "conduction_spin_splitting_meV": 0, "conduction_spin_splitting_coefficient_α_eV_Å": 0}, "structure": {"cell": {"a": 8.796, "b": 8.392, "c": 4.652}, "sites": [["Al", "8d", 0.1306, 0.0829, 0.0965], ["Si", "4c", 0.4402, 0.25, 0.8976], ["O", "4c", 0.0317, 0.25, 0.296], ["O", "4c", 0.2559, 0.25, 0.9578], ["O", "8d", 0.0108, 0.5922, 0.2108], ["F", "8d", 0.2476, 0.5569, 0.9022]], "relaxed_in": "r²SCAN", "starting_structure": "a measured one from the Crystallography Open Database"}, "ground_state": {"method": "r²SCAN", "program": "dft", "energy_above_hull_meV_per_atom": 0, "magnetic_order": "none"}, "notes_on_the_results": {"notes": ["Without the coupling, neither edge is a threefold level that lies clear of the other bands, so no split-off energy is given."]}, "run_times": {"this_property": ["r²SCAN+SOC single point with band energies (36 atoms, 45 k-points, with a search for the band edges): 5.8 min on 16 vCPUs (AMD EPYC)."]}}